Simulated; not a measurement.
{"material": "amorphous Y₀.₇Ba₀.₃O₁.₃₅ on GaN", "family": "amorphous insulators on GaN and silicon carbide", "design": {"channel": "GaN", "host": "Y", "guest": "Ba", "share": 0.3, "nitrogen": 0}, "what": "one periodic stack of amorphous Y₀.₇Ba₀.₃O₁.₃₅ and GaN(0001), with two interfaces", "formula": "Ba13Ga120Y30H18N120O67", "method": "Quenched from the melt with the learned potential PET-MAD, and partly relaxed in r²SCAN with the channel's inner planes held. The barriers use this stack's line-up, HSE06 edges for the channel, and dielectric-dependent PBE0 edges for the vibrating glass. The channel is two mirrored halves, whose backs are capped with hydrogen and face each other across a gap.", "check_against_measurements": {"summary": "Barriers for holes were compared with 18 photoemission values from three groups, mostly of simple oxides on GaN. A change of insulator within one group's values was 0.63 eV off, against 1.03 eV for predicting no change, but among the metal oxides alone it was hardly better than predicting no change. Barriers for electrons failed the same check (1.6 eV off, no better than no change), and oxynitrides, the interface's own dipole and the other properties are unchecked.", "properties": {"barrier for holes": {"bar": "missed, with an error in a change of 0.63 eV, where 0.5 was allowed and predicting no change gives 1.03", "least_change_taken_as_resolved": "0.65 eV"}}, "failed": {"barrier for electrons": "an error in a change of 1.63 eV, against a bar of 0.50 and 1.60 for predicting no change"}}, "known_limit": "Against 12 measured cases on GaN and SiC, ten of this method's conduction edges were within about 0.8 eV, as often high as low. MgO's was about 3 eV too low, and that of an oxide of Al and Ti 1.5 eV too high. So a change in the barrier for electrons between insulators was no better than predicting none.", "caveats": ["By our own rule, a cell is partly crystallised if its cations' strongest Bragg peak is over half a perfect crystal's. Glassy ones have 0.15 to 0.4 of it, and some lie between.", "The hybrid's gaps of these glasses can miss those of real films by about 2 eV either way. Silica's is 9.9 eV against a measured 8.9 (Afanas'ev and Stesmans, 2000), and MgO's barriers on GaN are 2.3 eV for holes and 0.1 for electrons, against a measured 1.2 and 2.8 (Supardan and colleagues, 2019)."], "quench_ps": 13.8, "partly_crystallised": false, "strongest_bragg_peak_of_the_cations": 0.44, "barriers_ev": {"electrons": 1.732, "holes": 0.268}, "r2scan_gap_at_one_k_point_ev": 1.845, "largest_force_left_ev_angstrom": 0.146, "structure_from_learned_potential": {"lattice_angstrom": [[9.567, 5.524, 0.0], [-9.567, 5.524, 0.0], [0.0, 0.0, 49.094]], "sites_fractional": [["Ga", 0.0067, 0.5025, 0.5744], ["Ga", 0.1708, 0.8403, 0.5734], ["Ga", 0.9954, 0.9942, 0.5712], ["Ga", 0.1625, 0.3285, 0.561], ["Ga", 0.3365, 0.6701, 0.5748], ["Ga", 0.3325, 0.1676, 0.5734], ["Ga", 0.5035, 0.4998, 0.5633], ["Ga", 0.6658, 0.8334, 0.5725], ["Ga", 0.4981, 0.9975, 0.571], ["Ga", 0.6717, 0.3345, 0.5745], ["Ga", 0.843, 0.6683, 0.5727], ["Ga", 0.8348, 0.164, 0.572], ["N", 0.1715, 0.6701, 0.5601], ["N", 0.3343, 0.0051, 0.5583], ["N", 0.1659, 0.163, 0.5578], ["N", 0.3333, 0.4989, 0.5586], ["N", 0.4992, 0.8302, 0.5583], ["N", 0.5024, 0.3317, 0.5589], ["N", 0.6714, 0.6672, 0.559], ["N", 0.8313, 0.9973, 0.5578], ["N", 0.6683, 0.1672, 0.5594], ["N", 0.8371, 0.4976, 0.5597], ["N", 0.0028, 0.8333, 0.5578], ["N", 0.9991, 0.3353, 0.5578], ["Ga", 0.1671, 0.6676, 0.52], ["Ga", 0.3328, 0.9995, 0.519], ["Ga", 0.1667, 0.1625, 0.5176], ["Ga", 0.3341, 0.5031, 0.5169], ["Ga", 0.5, 0.8331, 0.519], ["Ga", 0.5006, 0.3299, 0.5183], ["Ga", 0.6709, 0.6702, 0.5182], ["Ga", 0.8331, 0.9999, 0.5187], ["Ga", 0.6666, 0.1666, 0.5194], ["Ga", 0.8337, 0.4994, 0.5197], ["Ga", 0.0009, 0.8329, 0.5187], ["Ga", 0.9959, 0.3339, 0.5176], ["N", 0.0, 0.5, 0.5056], ["N", 0.1667, 0.8333, 0.5056], ["N", 0.0, 0.0, 0.5056], ["N", 0.1667, 0.3333, 0.5056], ["N", 0.3333, 0.6667, 0.5056], ["N", 0.3333, 0.1667, 0.5056], ["N", 0.5, 0.5, 0.5056], ["N", 0.6667, 0.8333, 0.5056], ["N", 0.5, 0.0, 0.5056], ["N", 0.6667, 0.3333, 0.5056], ["N", 0.8333, 0.6667, 0.5056], ["N", 0.8333, 0.1667, 0.5056], ["Ga", 0.0, 0.5, 0.4657], ["Ga", 0.1667, 0.8333, 0.4657], ["Ga", 0.0, 0.0, 0.4657], ["Ga", 0.1667, 0.3333, 0.4657], ["Ga", 0.3333, 0.6667, 0.4657], ["Ga", 0.3333, 0.1667, 0.4657], ["Ga", 0.5, 0.5, 0.4657], ["Ga", 0.6667, 0.8333, 0.4657], ["Ga", 0.5, 0.0, 0.4657], ["Ga", 0.6667, 0.3333, 0.4657], ["Ga", 0.8333, 0.6667, 0.4657], ["Ga", 0.8333, 0.1667, 0.4657], ["N", 0.1667, 0.6667, 0.4527], ["N", 0.3333, 1.0, 0.4527], ["N", 0.1667, 0.1667, 0.4527], ["N", 0.3333, 0.5, 0.4527], ["N", 0.5, 0.8333, 0.4527], ["N", 0.5, 0.3333, 0.4527], ["N", 0.6667, 0.6667, 0.4527], ["N", 0.8333, 1.0, 0.4527], ["N", 0.6667, 0.1667, 0.4527], ["N", 0.8333, 0.5, 0.4527], ["N", 0.0, 0.8333, 0.4527], ["N", 1.0, 0.3333, 0.4527], ["Ga", 0.1667, 0.6667, 0.4128], ["Ga", 0.3333, 1.0, 0.4128], ["Ga", 0.1667, 0.1667, 0.4128], ["Ga", 0.3333, 0.5, 0.4128], ["Ga", 0.5, 0.8333, 0.4128], ["Ga", 0.5, 0.3333, 0.4128], ["Ga", 0.6667, 0.6667, 0.4128], ["Ga", 0.8333, 1.0, 0.4128], ["Ga", 0.6667, 0.1667, 0.4128], ["Ga", 0.8333, 0.5, 0.4128], ["Ga", 0.0, 0.8333, 0.4128], ["Ga", 1.0, 0.3333, 0.4128], ["N", 0.0, 0.5, 0.3998], ["N", 0.1667, 0.8333, 0.3998], ["N", 0.0, 0.0, 0.3998], ["N", 0.1667, 0.3333, 0.3998], ["N", 0.3333, 0.6667, 0.3998], ["N", 0.3333, 0.1667, 0.3998], ["N", 0.5, 0.5, 0.3998], ["N", 0.6667, 0.8333, 0.3998], ["N", 0.5, 0.0, 0.3998], ["N", 0.6667, 0.3333, 0.3998], ["N", 0.8333, 0.6667, 0.3998], ["N", 0.8333, 0.1667, 0.3998], ["Ga", 0.0, 0.5, 0.3599], ["Ga", 0.1667, 0.8333, 0.3599], ["Ga", 0.0, 0.0, 0.3599], ["Ga", 0.1667, 0.3333, 0.3599], ["Ga", 0.3333, 0.6667, 0.3599], ["Ga", 0.3333, 0.1667, 0.3599], ["Ga", 0.5, 0.5, 0.3599], ["Ga", 0.6667, 0.8333, 0.3599], ["Ga", 0.5, 0.0, 0.3599], ["Ga", 0.6667, 0.3333, 0.3599], ["Ga", 0.8333, 0.6667, 0.3599], ["Ga", 0.8333, 0.1667, 0.3599], ["N", 0.1667, 0.6667, 0.3469], ["N", 0.3333, 1.0, 0.3469], ["N", 0.1667, 0.1667, 0.3469], ["N", 0.3333, 0.5, 0.3469], ["N", 0.5, 0.8333, 0.3469], ["N", 0.5, 0.3333, 0.3469], ["N", 0.6667, 0.6667, 0.3469], ["N", 0.8333, 1.0, 0.3469], ["N", 0.6667, 0.1667, 0.3469], ["N", 0.8333, 0.5, 0.3469], ["N", 0.0, 0.8333, 0.3469], ["N", 1.0, 0.3333, 0.3469], ["H", 0.3333, 1.0, 0.3261], ["H", 0.1667, 0.1667, 0.3261], ["H", 0.3333, 0.5, 0.3261], ["H", 0.5, 0.8333, 0.3261], ["H", 0.6667, 0.6667, 0.3261], ["H", 0.6667, 0.1667, 0.3261], ["H", 0.8333, 0.5, 0.3261], ["H", 0.0, 0.8333, 0.3261], ["H", 1.0, 0.3333, 0.3261], ["Ga", 0.011, 0.5089, 0.9986], ["Ga", 0.1804, 0.8401, 0.9989], ["Ga", 1.0, 0.9874, 0.9995], ["Ga", 0.1541, 0.3179, 0.9994], ["Ga", 0.3371, 0.6609, 0.0007], ["Ga", 0.3407, 0.1779, 0.9965], ["Ga", 0.5054, 0.5041, 0.9972], ["Ga", 0.6751, 0.8482, 0.9976], ["Ga", 0.4994, 1.0, 0.0083], ["Ga", 0.6716, 0.3348, 0.9989], ["Ga", 0.8377, 0.6693, 0.0068], ["Ga", 0.8369, 0.1733, 0.9999], ["N", 0.1765, 0.6727, 0.0134], ["N", 0.3386, 0.0118, 0.0137], ["N", 0.166, 0.1579, 0.0122], ["N", 0.3314, 0.4883, 0.012], ["N", 0.5036, 0.8332, 0.0135], ["N", 0.5085, 0.3414, 0.0122], ["N", 0.6705, 0.6754, 0.0113], ["N", 0.841, 0.006, 0.0128], ["N", 0.6683, 0.1677, 0.0138], ["N", 0.8387, 0.5015, 0.0128], ["N", 0.0096, 0.8299, 0.0142], ["N", 0.0013, 0.339, 0.0132], ["Ga", 0.1676, 0.6674, 0.0527], ["Ga", 0.3317, 0.002, 0.0536], ["Ga", 0.1671, 0.1657, 0.0521], ["Ga", 0.3327, 0.497, 0.0521], ["Ga", 0.5003, 0.8312, 0.0537], ["Ga", 0.5005, 0.3341, 0.0519], ["Ga", 0.6647, 0.6672, 0.0528], ["Ga", 0.8346, 0.0009, 0.0524], ["Ga", 0.6689, 0.1688, 0.0539], ["Ga", 0.8343, 0.4983, 0.0532], ["Ga", 0.003, 0.8349, 0.0539], ["Ga", 0.001, 0.3345, 0.0527], ["N", 0.0, 0.5, 0.0659], ["N", 0.1667, 0.8333, 0.0659], ["N", 0.0, 0.0, 0.0659], ["N", 0.1667, 0.3333, 0.0659], ["N", 0.3333, 0.6667, 0.0659], ["N", 0.3333, 0.1667, 0.0659], ["N", 0.5, 0.5, 0.0659], ["N", 0.6667, 0.8333, 0.0659], ["N", 0.5, 0.0, 0.0659], ["N", 0.6667, 0.3333, 0.0659], ["N", 0.8333, 0.6667, 0.0659], ["N", 0.8333, 0.1667, 0.0659], ["Ga", 0.0, 0.5, 0.1058], ["Ga", 0.1667, 0.8333, 0.1058], ["Ga", 0.0, 0.0, 0.1058], ["Ga", 0.1667, 0.3333, 0.1058], ["Ga", 0.3333, 0.6667, 0.1058], ["Ga", 0.3333, 0.1667, 0.1058], ["Ga", 0.5, 0.5, 0.1058], ["Ga", 0.6667, 0.8333, 0.1058], ["Ga", 0.5, 0.0, 0.1058], ["Ga", 0.6667, 0.3333, 0.1058], ["Ga", 0.8333, 0.6667, 0.1058], ["Ga", 0.8333, 0.1667, 0.1058], ["N", 0.1667, 0.6667, 0.1188], ["N", 0.3333, 1.0, 0.1188], ["N", 0.1667, 0.1667, 0.1188], ["N", 0.3333, 0.5, 0.1188], ["N", 0.5, 0.8333, 0.1188], ["N", 0.5, 0.3333, 0.1188], ["N", 0.6667, 0.6667, 0.1188], ["N", 0.8333, 1.0, 0.1188], ["N", 0.6667, 0.1667, 0.1188], ["N", 0.8333, 0.5, 0.1188], ["N", 0.0, 0.8333, 0.1188], ["N", 1.0, 0.3333, 0.1188], ["Ga", 0.1667, 0.6667, 0.1587], ["Ga", 0.3333, 1.0, 0.1587], ["Ga", 0.1667, 0.1667, 0.1587], ["Ga", 0.3333, 0.5, 0.1587], ["Ga", 0.5, 0.8333, 0.1587], ["Ga", 0.5, 0.3333, 0.1587], ["Ga", 0.6667, 0.6667, 0.1587], ["Ga", 0.8333, 1.0, 0.1587], ["Ga", 0.6667, 0.1667, 0.1587], ["Ga", 0.8333, 0.5, 0.1587], ["Ga", 0.0, 0.8333, 0.1587], ["Ga", 1.0, 0.3333, 0.1587], ["N", 0.0, 0.5, 0.1717], ["N", 0.1667, 0.8333, 0.1717], ["N", 0.0, 0.0, 0.1717], ["N", 0.1667, 0.3333, 0.1717], ["N", 0.3333, 0.6667, 0.1717], ["N", 0.3333, 0.1667, 0.1717], ["N", 0.5, 0.5, 0.1717], ["N", 0.6667, 0.8333, 0.1717], ["N", 0.5, 0.0, 0.1717], ["N", 0.6667, 0.3333, 0.1717], ["N", 0.8333, 0.6667, 0.1717], ["N", 0.8333, 0.1667, 0.1717], ["Ga", 0.0, 0.5, 0.2116], ["Ga", 0.1667, 0.8333, 0.2116], ["Ga", 0.0, 0.0, 0.2116], ["Ga", 0.1667, 0.3333, 0.2116], ["Ga", 0.3333, 0.6667, 0.2116], ["Ga", 0.3333, 0.1667, 0.2116], ["Ga", 0.5, 0.5, 0.2116], ["Ga", 0.6667, 0.8333, 0.2116], ["Ga", 0.5, 0.0, 0.2116], ["Ga", 0.6667, 0.3333, 0.2116], ["Ga", 0.8333, 0.6667, 0.2116], ["Ga", 0.8333, 0.1667, 0.2116], ["N", 0.1667, 0.6667, 0.2246], ["N", 0.3333, 1.0, 0.2246], ["N", 0.1667, 0.1667, 0.2246], ["N", 0.3333, 0.5, 0.2246], ["N", 0.5, 0.8333, 0.2246], ["N", 0.5, 0.3333, 0.2246], ["N", 0.6667, 0.6667, 0.2246], ["N", 0.8333, 1.0, 0.2246], ["N", 0.6667, 0.1667, 0.2246], ["N", 0.8333, 0.5, 0.2246], ["N", 0.0, 0.8333, 0.2246], ["N", 1.0, 0.3333, 0.2246], ["H", 0.3333, 1.0, 0.2454], ["H", 0.1667, 0.1667, 0.2454], ["H", 0.3333, 0.5, 0.2454], ["H", 0.5, 0.8333, 0.2454], ["H", 0.6667, 0.6667, 0.2454], ["H", 0.6667, 0.1667, 0.2454], ["H", 0.8333, 0.5, 0.2454], ["H", 0.0, 0.8333, 0.2454], ["H", 1.0, 0.3333, 0.2454], ["O", 0.3119, 0.2857, 0.8276], ["Y", 0.2784, 0.9087, 0.6935], ["Y", 0.2298, 0.7134, 0.9396], ["Y", 0.9253, 0.0735, 0.9424], ["Ba", 0.9202, 0.8904, 0.7024], ["Ba", 0.3835, 0.7798, 0.8739], ["O", 0.0907, 0.7448, 0.912], ["Ba", 0.6247, 0.6172, 0.7546], ["O", 0.3556, 0.6434, 0.9645], ["O", 0.1978, 0.6269, 0.7589], ["O", 0.6817, 0.2933, 0.8187], ["Y", 0.4811, 0.6469, 0.693], ["Y", 0.297, 0.4172, 0.942], ["O", 0.1817, 0.4419, 0.8464], ["O", 0.6703, 0.6053, 0.701], ["O", 0.8677, 0.172, 0.6082], ["O", 0.9689, 0.3051, 0.7905], ["O", 0.364, 0.3367, 0.9087], ["O", 0.6608, 0.8236, 0.6645], ["O", 0.2321, 0.8779, 0.9636], ["Y", 0.4077, 0.7926, 0.756], ["O", 0.5229, 0.5293, 0.9588], ["O", 0.1126, 0.8802, 0.8024], ["O", 0.355, 0.6452, 0.6109], ["O", 0.7996, 0.1067, 0.9094], ["O", 0.0309, 0.5006, 0.6115], ["O", 0.9306, 0.587, 0.7934], ["O", 0.3092, 0.5737, 0.9128], ["O", 0.9061, 0.7892, 0.7586], ["O", 0.3701, 0.7748, 0.6762], ["Ba", 0.6604, 0.0258, 0.7051], ["O", 0.9933, 0.9954, 0.6078], ["O", 0.8952, 0.4688, 0.7353], ["Ba", 0.5407, 0.0287, 0.8107], ["O", 0.6862, 0.3286, 0.9624], ["O", 0.8605, 0.668, 0.6092], ["Ba", 0.1558, 0.6054, 0.8125], ["O", 0.0813, 0.1379, 0.7802], ["O", 0.8988, 0.0874, 0.7282], ["O", 0.9993, 0.9865, 0.9093], ["Y", 0.6888, 0.6053, 0.8743], ["O", 0.6293, 0.0744, 0.6536], ["O", 0.678, 0.1334, 0.7647], ["Y", 0.4935, 0.8359, 0.637], ["O", 0.8161, 0.7825, 0.8485], ["Y", 0.0975, 0.255, 0.8199], ["Y", 0.8813, 0.7605, 0.8038], ["O", 0.506, 0.6294, 0.8632], ["O", 0.6745, 0.8931, 0.9613], ["Y", 0.4939, 0.1458, 0.6327], ["O", 0.472, 0.9775, 0.6076], ["Y", 0.5339, 0.3662, 0.812], ["O", 0.2995, 0.1606, 0.7309], ["O", 0.107, 0.269, 0.9622], ["O", 0.5748, 0.2809, 0.7058], ["O", 0.4229, 0.9614, 0.731], ["Ba", 0.121, 0.3626, 0.7397], ["O", 0.3589, 0.4603, 0.7188], ["O", 0.5485, 0.1832, 0.9158], ["Y", 0.1511, 0.0193, 0.6379], ["O", 0.3585, 0.2259, 0.9606], ["Y", 0.9193, 0.7718, 0.9262], ["Y", 0.8344, 0.9965, 0.6336], ["O", 0.4591, 0.8685, 0.9226], ["Y", 0.0248, 0.6724, 0.7523], ["Ba", 0.8465, 0.3147, 0.644], ["Y", 0.3479, 0.4135, 0.8671], ["Ba", 0.6629, 0.5951, 0.6409], ["Y", 0.3881, 0.2985, 0.6959], ["O", 0.328, 0.1874, 0.6105], ["O", 0.9503, 0.911, 0.9645], ["Y", 0.8041, 0.3631, 0.7806], ["O", 0.0162, 0.0836, 0.6607], ["O", 0.7607, 0.8854, 0.7941], ["Ba", 0.226, 0.3963, 0.6286], ["O", 0.8546, 0.5293, 0.6635], ["O", 0.6385, 0.5925, 0.8078], ["Y", 0.4962, 0.1783, 0.7481], ["O", 0.8236, 0.1798, 0.9632], ["O", 0.6625, 0.8272, 0.6094], ["O", 0.6159, 0.3813, 0.7678], ["O", 0.7256, 0.7701, 0.9069], ["Y", 0.1598, 0.0132, 0.7626], ["O", 0.5537, 0.3959, 0.8594], ["O", 0.3434, 0.1074, 0.6671], ["Y", 0.6299, 0.0713, 0.9379], ["Y", 0.5429, 0.727, 0.9331], ["Y", 0.2294, 0.0519, 0.83], ["Ba", 0.6291, 0.204, 0.8682], ["Y", 0.5609, 0.3691, 0.9341], ["O", 0.1275, 0.8559, 0.726], ["Y", 0.6046, 0.7611, 0.8246], ["O", 0.0921, 0.8402, 0.6658], ["O", 0.4064, 0.456, 0.6623], ["O", 0.0406, 0.0829, 0.8473], ["Y", 0.8555, 0.075, 0.7704], ["Y", 0.0243, 0.6751, 0.6341], ["O", 0.4307, 0.7641, 0.8009], ["Ba", 0.2662, 0.048, 0.9175], ["O", 0.3674, 0.0106, 0.854], ["O", 0.1695, 0.8586, 0.6103], ["O", 0.7612, 0.5365, 0.9127], ["O", 0.3699, 0.1144, 0.7889], ["Ba", 0.9014, 0.4073, 0.9251], ["O", 0.6571, 0.328, 0.6119], ["O", 0.6527, 0.9455, 0.8525], ["Y", 0.8509, 0.9682, 0.874], ["O", 0.0408, 0.5475, 0.9623], ["O", 0.5512, 0.7774, 0.73], ["Y", 0.7631, 0.4765, 0.7034]]}, "structure_after_r2scan": {"lattice_angstrom": [[9.567, 5.524, 0.0], [-9.567, 5.524, 0.0], [0.0, 0.0, 49.094]], "sites_fractional": [["Ga", 0.0039, 0.5022, 0.5745], ["Ga", 0.1678, 0.8378, 0.5737], ["Ga", 0.9914, 0.9915, 0.5716], ["Ga", 0.161, 0.3275, 0.5619], ["Ga", 0.3349, 0.6681, 0.5747], ["Ga", 0.3299, 0.1655, 0.5733], ["Ga", 0.5011, 0.499, 0.564], ["Ga", 0.664, 0.8345, 0.5725], ["Ga", 0.4952, 0.996, 0.5713], ["Ga", 0.6687, 0.332, 0.5745], ["Ga", 0.8381, 0.6664, 0.5723], ["Ga", 0.8334, 0.1637, 0.5723], ["N", 0.1697, 0.6688, 0.5601], ["N", 0.3315, 0.0029, 0.5583], ["N", 0.1628, 0.1611, 0.5581], ["N", 0.3314, 0.4978, 0.5581], ["N", 0.4969, 0.8297, 0.5583], ["N", 0.5, 0.3308, 0.559], ["N", 0.6681, 0.6672, 0.5588], ["N", 0.8299, 0.9977, 0.5577], ["N", 0.666, 0.1651, 0.5595], ["N", 0.8344, 0.4962, 0.5595], ["N", 1.0, 0.8315, 0.5578], ["N", 0.9981, 0.3352, 0.558], ["Ga", 0.167, 0.6676, 0.5202], ["Ga", 0.3325, 0.9992, 0.5192], ["Ga", 0.1662, 0.1623, 0.518], ["Ga", 0.3337, 0.5028, 0.5172], ["Ga", 0.4997, 0.8333, 0.5192], ["Ga", 0.5005, 0.3301, 0.5186], ["Ga", 0.6703, 0.6701, 0.5184], ["Ga", 0.8328, 0.9999, 0.5188], ["Ga", 0.6662, 0.1662, 0.5197], ["Ga", 0.8335, 0.4992, 0.5199], ["Ga", 0.0007, 0.8328, 0.519], ["Ga", 0.9959, 0.334, 0.518], ["N", 0.0, 0.5, 0.5056], ["N", 0.1667, 0.8333, 0.5056], ["N", 0.0, 0.0, 0.5056], ["N", 0.1667, 0.3333, 0.5056], ["N", 0.3333, 0.6667, 0.5056], ["N", 0.3333, 0.1667, 0.5056], ["N", 0.5, 0.5, 0.5056], ["N", 0.6667, 0.8333, 0.5056], ["N", 0.5, 0.0, 0.5056], ["N", 0.6667, 0.3333, 0.5056], ["N", 0.8333, 0.6667, 0.5056], ["N", 0.8333, 0.1667, 0.5056], ["Ga", 0.0, 0.5, 0.4657], ["Ga", 0.1667, 0.8333, 0.4657], ["Ga", 0.0, 0.0, 0.4657], ["Ga", 0.1667, 0.3333, 0.4657], ["Ga", 0.3333, 0.6667, 0.4657], ["Ga", 0.3333, 0.1667, 0.4657], ["Ga", 0.5, 0.5, 0.4657], ["Ga", 0.6667, 0.8333, 0.4657], ["Ga", 0.5, 0.0, 0.4657], ["Ga", 0.6667, 0.3333, 0.4657], ["Ga", 0.8333, 0.6667, 0.4657], ["Ga", 0.8333, 0.1667, 0.4657], ["N", 0.1667, 0.6667, 0.4527], ["N", 0.3333, 1.0, 0.4527], ["N", 0.1667, 0.1667, 0.4527], ["N", 0.3333, 0.5, 0.4527], ["N", 0.5, 0.8333, 0.4527], ["N", 0.5, 0.3333, 0.4527], ["N", 0.6667, 0.6667, 0.4527], ["N", 0.8333, 1.0, 0.4527], ["N", 0.6667, 0.1667, 0.4527], ["N", 0.8333, 0.5, 0.4527], ["N", 0.0, 0.8333, 0.4527], ["N", 1.0, 0.3333, 0.4527], ["Ga", 0.1667, 0.6667, 0.4128], ["Ga", 0.3333, 1.0, 0.4128], ["Ga", 0.1667, 0.1667, 0.4128], ["Ga", 0.3333, 0.5, 0.4128], ["Ga", 0.5, 0.8333, 0.4128], ["Ga", 0.5, 0.3333, 0.4128], ["Ga", 0.6667, 0.6667, 0.4128], ["Ga", 0.8333, 1.0, 0.4128], ["Ga", 0.6667, 0.1667, 0.4128], ["Ga", 0.8333, 0.5, 0.4128], ["Ga", 0.0, 0.8333, 0.4128], ["Ga", 1.0, 0.3333, 0.4128], ["N", 0.0, 0.5, 0.3998], ["N", 0.1667, 0.8333, 0.3998], ["N", 0.0, 0.0, 0.3998], ["N", 0.1667, 0.3333, 0.3998], ["N", 0.3333, 0.6667, 0.3998], ["N", 0.3333, 0.1667, 0.3998], ["N", 0.5, 0.5, 0.3998], ["N", 0.6667, 0.8333, 0.3998], ["N", 0.5, 0.0, 0.3998], ["N", 0.6667, 0.3333, 0.3998], ["N", 0.8333, 0.6667, 0.3998], ["N", 0.8333, 0.1667, 0.3998], ["Ga", 0.0, 0.5, 0.3599], ["Ga", 0.1667, 0.8333, 0.3599], ["Ga", 0.0, 0.0, 0.3599], ["Ga", 0.1667, 0.3333, 0.3599], ["Ga", 0.3333, 0.6667, 0.3599], ["Ga", 0.3333, 0.1667, 0.3599], ["Ga", 0.5, 0.5, 0.3599], ["Ga", 0.6667, 0.8333, 0.3599], ["Ga", 0.5, 0.0, 0.3599], ["Ga", 0.6667, 0.3333, 0.3599], ["Ga", 0.8333, 0.6667, 0.3599], ["Ga", 0.8333, 0.1667, 0.3599], ["N", 0.1667, 0.6667, 0.3469], ["N", 0.3333, 1.0, 0.3469], ["N", 0.1667, 0.1667, 0.3469], ["N", 0.3333, 0.5, 0.3469], ["N", 0.5, 0.8333, 0.3469], ["N", 0.5, 0.3333, 0.3469], ["N", 0.6667, 0.6667, 0.3469], ["N", 0.8333, 1.0, 0.3469], ["N", 0.6667, 0.1667, 0.3469], ["N", 0.8333, 0.5, 0.3469], ["N", 0.0, 0.8333, 0.3469], ["N", 1.0, 0.3333, 0.3469], ["H", 0.3333, 1.0, 0.3261], ["H", 0.1667, 0.1667, 0.3261], ["H", 0.3333, 0.5, 0.3261], ["H", 0.5, 0.8333, 0.3261], ["H", 0.6667, 0.6667, 0.3261], ["H", 0.6667, 0.1667, 0.3261], ["H", 0.8333, 0.5, 0.3261], ["H", 0.0, 0.8333, 0.3261], ["H", 1.0, 0.3333, 0.3261], ["Ga", 0.006, 0.5085, 0.9991], ["Ga", 0.1798, 0.8394, 0.9987], ["Ga", 0.9958, 0.9854, 0.999], ["Ga", 0.1475, 0.3143, 0.9996], ["Ga", 0.3319, 0.6593, 0.0002], ["Ga", 0.3357, 0.176, 0.9972], ["Ga", 0.4989, 0.5012, 0.9969], ["Ga", 0.6696, 0.8441, 0.9971], ["Ga", 0.4948, 0.9992, 0.0074], ["Ga", 0.6685, 0.3392, 0.9995], ["Ga", 0.8357, 0.669, 0.0057], ["Ga", 0.8295, 0.1719, 0.9991], ["N", 0.1733, 0.6713, 0.0136], ["N", 0.3351, 0.011, 0.0141], ["N", 0.1606, 0.156, 0.0124], ["N", 0.326, 0.4866, 0.012], ["N", 0.4999, 0.8323, 0.013], ["N", 0.5029, 0.3405, 0.0126], ["N", 0.6668, 0.6728, 0.011], ["N", 0.8359, 0.0043, 0.012], ["N", 0.6632, 0.1687, 0.0135], ["N", 0.8369, 0.5029, 0.0137], ["N", 0.0078, 0.8298, 0.0139], ["N", 0.9952, 0.3363, 0.013], ["Ga", 0.1674, 0.6673, 0.0526], ["Ga", 0.3315, 0.002, 0.0535], ["Ga", 0.1663, 0.1652, 0.0521], ["Ga", 0.332, 0.4968, 0.0519], ["Ga", 0.4998, 0.8313, 0.0533], ["Ga", 0.4996, 0.334, 0.0519], ["Ga", 0.6644, 0.6669, 0.0524], ["Ga", 0.8341, 0.0009, 0.0519], ["Ga", 0.668, 0.1686, 0.0534], ["Ga", 0.8342, 0.4991, 0.0533], ["Ga", 0.0028, 0.8345, 0.0535], ["Ga", 0.9999, 0.3342, 0.0525], ["N", 0.0, 0.5, 0.0659], ["N", 0.1667, 0.8333, 0.0659], ["N", 0.0, 0.0, 0.0659], ["N", 0.1667, 0.3333, 0.0659], ["N", 0.3333, 0.6667, 0.0659], ["N", 0.3333, 0.1667, 0.0659], ["N", 0.5, 0.5, 0.0659], ["N", 0.6667, 0.8333, 0.0659], ["N", 0.5, 0.0, 0.0659], ["N", 0.6667, 0.3333, 0.0659], ["N", 0.8333, 0.6667, 0.0659], ["N", 0.8333, 0.1667, 0.0659], ["Ga", 0.0, 0.5, 0.1058], ["Ga", 0.1667, 0.8333, 0.1058], ["Ga", 0.0, 0.0, 0.1058], ["Ga", 0.1667, 0.3333, 0.1058], ["Ga", 0.3333, 0.6667, 0.1058], ["Ga", 0.3333, 0.1667, 0.1058], ["Ga", 0.5, 0.5, 0.1058], ["Ga", 0.6667, 0.8333, 0.1058], ["Ga", 0.5, 0.0, 0.1058], ["Ga", 0.6667, 0.3333, 0.1058], ["Ga", 0.8333, 0.6667, 0.1058], ["Ga", 0.8333, 0.1667, 0.1058], ["N", 0.1667, 0.6667, 0.1188], ["N", 0.3333, 1.0, 0.1188], ["N", 0.1667, 0.1667, 0.1188], ["N", 0.3333, 0.5, 0.1188], ["N", 0.5, 0.8333, 0.1188], ["N", 0.5, 0.3333, 0.1188], ["N", 0.6667, 0.6667, 0.1188], ["N", 0.8333, 1.0, 0.1188], ["N", 0.6667, 0.1667, 0.1188], ["N", 0.8333, 0.5, 0.1188], ["N", 0.0, 0.8333, 0.1188], ["N", 1.0, 0.3333, 0.1188], ["Ga", 0.1667, 0.6667, 0.1587], ["Ga", 0.3333, 1.0, 0.1587], ["Ga", 0.1667, 0.1667, 0.1587], ["Ga", 0.3333, 0.5, 0.1587], ["Ga", 0.5, 0.8333, 0.1587], ["Ga", 0.5, 0.3333, 0.1587], ["Ga", 0.6667, 0.6667, 0.1587], ["Ga", 0.8333, 1.0, 0.1587], ["Ga", 0.6667, 0.1667, 0.1587], ["Ga", 0.8333, 0.5, 0.1587], ["Ga", 0.0, 0.8333, 0.1587], ["Ga", 1.0, 0.3333, 0.1587], ["N", 0.0, 0.5, 0.1717], ["N", 0.1667, 0.8333, 0.1717], ["N", 0.0, 0.0, 0.1717], ["N", 0.1667, 0.3333, 0.1717], ["N", 0.3333, 0.6667, 0.1717], ["N", 0.3333, 0.1667, 0.1717], ["N", 0.5, 0.5, 0.1717], ["N", 0.6667, 0.8333, 0.1717], ["N", 0.5, 0.0, 0.1717], ["N", 0.6667, 0.3333, 0.1717], ["N", 0.8333, 0.6667, 0.1717], ["N", 0.8333, 0.1667, 0.1717], ["Ga", 0.0, 0.5, 0.2116], ["Ga", 0.1667, 0.8333, 0.2116], ["Ga", 0.0, 0.0, 0.2116], ["Ga", 0.1667, 0.3333, 0.2116], ["Ga", 0.3333, 0.6667, 0.2116], ["Ga", 0.3333, 0.1667, 0.2116], ["Ga", 0.5, 0.5, 0.2116], ["Ga", 0.6667, 0.8333, 0.2116], ["Ga", 0.5, 0.0, 0.2116], ["Ga", 0.6667, 0.3333, 0.2116], ["Ga", 0.8333, 0.6667, 0.2116], ["Ga", 0.8333, 0.1667, 0.2116], ["N", 0.1667, 0.6667, 0.2246], ["N", 0.3333, 1.0, 0.2246], ["N", 0.1667, 0.1667, 0.2246], ["N", 0.3333, 0.5, 0.2246], ["N", 0.5, 0.8333, 0.2246], ["N", 0.5, 0.3333, 0.2246], ["N", 0.6667, 0.6667, 0.2246], ["N", 0.8333, 1.0, 0.2246], ["N", 0.6667, 0.1667, 0.2246], ["N", 0.8333, 0.5, 0.2246], ["N", 0.0, 0.8333, 0.2246], ["N", 1.0, 0.3333, 0.2246], ["H", 0.3333, 1.0, 0.2454], ["H", 0.1667, 0.1667, 0.2454], ["H", 0.3333, 0.5, 0.2454], ["H", 0.5, 0.8333, 0.2454], ["H", 0.6667, 0.6667, 0.2454], ["H", 0.6667, 0.1667, 0.2454], ["H", 0.8333, 0.5, 0.2454], ["H", 0.0, 0.8333, 0.2454], ["H", 1.0, 0.3333, 0.2454], ["O", 0.2782, 0.2748, 0.8269], ["Y", 0.2518, 0.8922, 0.693], ["Y", 0.2109, 0.7005, 0.9385], ["Y", 0.907, 0.0619, 0.9424], ["Ba", 0.901, 0.8843, 0.7028], ["Ba", 0.3542, 0.7708, 0.8724], ["O", 0.0774, 0.751, 0.9131], ["Ba", 0.6014, 0.6114, 0.7549], ["O", 0.3409, 0.6371, 0.9639], ["O", 0.1667, 0.6157, 0.7591], ["O", 0.647, 0.2812, 0.8182], ["Y", 0.4643, 0.6388, 0.6932], ["Y", 0.2746, 0.4114, 0.9417], ["O", 0.1564, 0.4358, 0.8447], ["O", 0.6616, 0.6175, 0.7018], ["O", 0.8672, 0.1741, 0.6083], ["O", 0.93, 0.288, 0.7906], ["O", 0.3518, 0.3393, 0.9091], ["O", 0.6491, 0.8211, 0.6645], ["O", 0.2476, 0.8782, 0.9643], ["Y", 0.3756, 0.7853, 0.7559], ["O", 0.5057, 0.5237, 0.9586], ["O", 0.0804, 0.8648, 0.8041], ["O", 0.3558, 0.6388, 0.6105], ["O", 0.7807, 0.0877, 0.909], ["O", 0.0223, 0.5013, 0.6117], ["O", 0.8937, 0.5731, 0.7926], ["O", 0.2609, 0.5516, 0.9129], ["O", 0.8894, 0.7911, 0.7591], ["O", 0.3535, 0.7677, 0.6753], ["Ba", 0.634, 0.0196, 0.7061], ["O", 0.9781, 0.9851, 0.608], ["O", 0.8516, 0.4565, 0.7353], ["Ba", 0.5076, 0.0188, 0.8108], ["O", 0.6915, 0.3692, 0.9636], ["O", 0.842, 0.6603, 0.6088], ["Ba", 0.1225, 0.6006, 0.8125], ["O", 0.0488, 0.1242, 0.781], ["O", 0.8732, 0.0822, 0.7286], ["O", 0.9775, 0.9763, 0.9094], ["Y", 0.6576, 0.5936, 0.8735], ["O", 0.6241, 0.0714, 0.6532], ["O", 0.6417, 0.1188, 0.7643], ["Y", 0.4858, 0.8329, 0.6372], ["O", 0.7853, 0.7715, 0.8482], ["Y", 0.0638, 0.2448, 0.82], ["Y", 0.8502, 0.7486, 0.8041], ["O", 0.475, 0.6195, 0.864], ["O", 0.6623, 0.8791, 0.9603], ["Y", 0.4848, 0.1402, 0.6333], ["O", 0.4603, 0.9724, 0.6076], ["Y", 0.4998, 0.3554, 0.8116], ["O", 0.2531, 0.1449, 0.7307], ["O", 0.0896, 0.2571, 0.9629], ["O", 0.5347, 0.2795, 0.7061], ["O", 0.3935, 0.9543, 0.7298], ["Ba", 0.1067, 0.34, 0.7424], ["O", 0.3373, 0.4504, 0.7178], ["O", 0.5391, 0.1771, 0.9183], ["Y", 0.1407, 0.0153, 0.6374], ["O", 0.3478, 0.2201, 0.9614], ["Y", 0.8957, 0.7612, 0.9249], ["Y", 0.8275, 0.9992, 0.6346], ["O", 0.44, 0.8494, 0.9205], ["Y", 0.9919, 0.656, 0.7518], ["Ba", 0.8389, 0.3123, 0.6448], ["Y", 0.3171, 0.4026, 0.8665], ["Ba", 0.6445, 0.5939, 0.6404], ["Y", 0.3447, 0.2782, 0.6947], ["O", 0.3206, 0.1801, 0.6103], ["O", 0.9404, 0.9023, 0.9644], ["Y", 0.7677, 0.3489, 0.7799], ["O", 0.0235, 0.1045, 0.6593], ["O", 0.7283, 0.8712, 0.7938], ["Ba", 0.2068, 0.3899, 0.6296], ["O", 0.8264, 0.5181, 0.6629], ["O", 0.6055, 0.5812, 0.8082], ["Y", 0.4558, 0.1673, 0.7478], ["O", 0.7976, 0.1685, 0.9627], ["O", 0.6586, 0.8348, 0.6092], ["O", 0.5771, 0.368, 0.7681], ["O", 0.7042, 0.7606, 0.9061], ["Y", 0.1206, 0.9931, 0.7633], ["O", 0.5185, 0.3848, 0.8586], ["O", 0.3262, 0.0908, 0.6667], ["Y", 0.609, 0.0462, 0.9355], ["Y", 0.5254, 0.7135, 0.9323], ["Y", 0.1967, 0.0428, 0.8301], ["Ba", 0.5982, 0.2035, 0.868], ["Y", 0.5436, 0.3647, 0.9343], ["O", 0.0984, 0.8347, 0.725], ["Y", 0.5738, 0.7512, 0.8244], ["O", 0.0646, 0.834, 0.6651], ["O", 0.3926, 0.449, 0.662], ["O", 0.0104, 0.0747, 0.8477], ["Y", 0.8216, 0.0634, 0.7707], ["Y", 0.002, 0.6689, 0.6342], ["O", 0.3994, 0.7548, 0.8007], ["Ba", 0.2462, 0.0382, 0.9194], ["O", 0.341, 0.0088, 0.8541], ["O", 0.1554, 0.8495, 0.6103], ["O", 0.7383, 0.5265, 0.9105], ["O", 0.3325, 0.0977, 0.7882], ["Ba", 0.8731, 0.3939, 0.9275], ["O", 0.6487, 0.3181, 0.6116], ["O", 0.6213, 0.9339, 0.8526], ["Y", 0.8219, 0.9576, 0.874], ["O", 0.0283, 0.5454, 0.9629], ["O", 0.5188, 0.7669, 0.7304], ["Y", 0.7288, 0.468, 0.7025]]}, "definitions": "The barrier for holes is the channel's valence edge less the insulator's, and that for electrons is the insulator's conduction edge less the channel's. By our own rule, the glass's valence edge passes over one filled level for every 20 anions, which in oxides usually puts it 0.2 to 0.7 eV under the highest, and with nitrogen can put it further. Its conduction edge passes over up to as many empty levels that are spread over fewer than ten atoms.", "run_times": ["r²SCAN and HSE06 on the channel's crystal (4 atoms): 11 s on 16 vCPUs (Intel Xeon).", "melt, quench and vibrations of the glass with PET-MAD, 6 runs (94 atoms): 1,695 to 3,672 s each on 4 vCPUs (AMD EPYC).", "r²SCAN relaxation of the glass in the DFT code, 6 runs (94 atoms): 184 to 677 s each on 16 vCPUs (Intel Xeon).", "levels of the glass in the DFT code, once with HSE06 and twice with dielectric-dependent PBE0, 6 runs (94 atoms): 364 to 770 s each on 16 vCPUs (Intel Xeon).", "melt and quench of the insulator on the channel with PET-MAD, 10 runs (278 atoms): 1,029 to 1,804 s each on 16 vCPUs (AMD EPYC).", "r²SCAN relaxation of the stack in the DFT code, 10 runs (368 atoms): 343 to 2,339 s each on 16 vCPUs (Intel Xeon)."]}